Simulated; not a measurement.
{"formula": "Sc2RuIn3", "space_group": "P6_3/mmc", "property": "plasma frequency and Fermi velocity", "method": {"name": "r²SCAN", "program": "The DFT code and BoltzTraP2 26.3.1", "known_error": "In our tests on 28 metals, its plasma frequencies missed the measured ones by 13% in the median and were mostly too high, most of all in the magnets Fe and FeSn, at 1.7 and 2.6 times the measured."}, "notes": ["BoltzTraP2 interpolated the bands from 95 irreducible k-points. The sums over the Fermi surface are at 300 K, without spin–orbit coupling. The plasma frequency is Drude's, unscreened. All electrons are taken to have one mean free path λ, which isn't calculated. Correlations that make electrons heavier are left out.", "These are the figures of the magnetic order that is given, and can change much with that order."], "caution": "The crystal's structure or ground state is in some doubt; see the notes after the results.", "structure": {"cell": {"a": 5.681, "c": 8.868}, "sites": [["Sc", "4f", "1/3", "2/3", 0.0523], ["Ru", "2a", 0, 0, 0], ["In", "6h", 0.833, 0.666, 0.25]], "relaxed_in": "r²SCAN", "starting_structure": "a calculated one from the Alexandria database"}, "values": {"plasma_frequency_eV": 2.13, "rms_fermi_velocity_1e5_m_per_s": 2.51, "resistivity_times_mean_free_path_1e-16_ohm_m2": 30.6, "lowest_plasma_frequency_eV": 2.13, "highest_plasma_frequency_eV": 2.14, "resistivity_times_mean_free_path_along_best_axis_1e-16_ohm_m2": 29.1, "resistivity_times_mean_free_path_along_worst_axis_1e-16_ohm_m2": 34.2, "spin_polarisation_of_current_percent": -6}, "ground_state": {"method": "r²SCAN", "program": "dft", "energy_above_hull_meV_per_atom": 131, "magnetic_order": "ferromagnetic", "kind_of_order_is_decided_in_this_method": false}, "notes_on_the_results": {"notes": ["The plasma frequency is 2.13 eV in the ab plane and 2.14 along c, with a root mean square of 2.13.", "The resistivity times λ is 29.1 × 10⁻¹⁶ Ω m² in the ab plane and 34.2 along c, with a harmonic mean of 30.6.", "The mean plasma frequency is 1.46 eV for the majority spin and 1.55 eV for the minority spin, which add in squares. In these sums the two spins have 0.37 and 0.20 states per eV and atom, with root-mean-square velocities of 2.14 and 3.07 × 10⁵ m/s. With one relaxation time, the current's spin polarisation is 6%, in favour of the minority spin.", "The remaining notes are on the crystal's structure and ground state.", "The magnetic order is undecided, since the lowest states are too close to rank with confidence. DFT often gives a metal weak moments that the real one lacks, so this one's may not be real."]}, "run_times": {"this_property": ["r²SCAN single point with band energies, 3 runs (12 atoms, 600 k-points, spin-polarised): from 29 s (bands at 40 k-points) to 74 s (bands at 320 k-points) on 16 vCPUs (Intel Xeon), summing to 2.5 min.", "BoltzTraP2, band interpolation and Boltzmann transport, 2 runs (12 atoms, 11 bands): 3 s (40 irreducible k-points) and 4 s (95 irreducible k-points) on 4 vCPUs (Intel Xeon).", "Together these used 40 vCPU-minutes."]}}